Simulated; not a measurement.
{"formula": "CuF2", "space_group": "P2_1/c", "property": "surface energy and band edges", "of": {"face": "(1 1 -1)", "termination": "F, with F at 0.22 Å and 2 Cu at 0.91 Å beneath it as cut"}, "method": {"name": "r²SCAN on a slab, with HSE06 for the band edges that are marked so", "program": "dft", "known_error": "Magnets with a gap are untested, and on ten faces of other crystals ionisation energies were on average 0.8 eV too low in r²SCAN and 0.4 eV off in HSE06, and up to 1.7 and 1.1 too low."}, "notes": ["The slab was started in the crystal's magnetic order, and no other was tried at the face.", "The band edges are the crystal's own, and leave out the face's states in the gap.", "The moments are sizes, for each element's outermost atoms, however deep those lie. Each is within a sphere whose radius is about 0.4 of its atom's shortest bond, so a change in that bond at the face changes the value by that alone.", "The cut breaks 15.5 Cu–F (1.92 to 2.34 Å) bonds per nm², for the two new faces together.", "The slab's atoms weren't shaken in DFT, so any distortion that orders the orbitals at the face may have been missed. In our tests with a U on six faces whose ions have a choice of orbitals, shaking lowered two surface energies, by 12 and 23%.", "The slab is bare and stoichiometric. A learned potential (PET-OMat) chose its cut and starting positions, from which r²SCAN relaxed it, with its middle held. A reconstruction may have been missed.", "The remaining notes are on the crystal's structure and ground state.", "r²SCAN can choose the wrong magnetic order, or give one to a crystal that really has none."], "caution": "The crystal's structure or ground state is in some doubt; see the notes after the results.", "values": {"surface_energy_J_per_m2": 0.55, "ionisation_energy_eV": 7.26, "electron_affinity_eV": 5.89, "ionisation_energy_hse06_eV": 9.08, "electron_affinity_hse06_eV": 4.38, "gap_at_face_eV": 1.0, "empty_surface_states_below_conduction_bottom_eV": 0.37, "tensile_surface_stress_averaged_over_directions_N_per_m": 1.3, "outer_atoms_move_out_from_slab_middle_A": {"F": -0.08}, "moment_within_spheres_of_topmost_atoms_μB": {"Cu": 0.74}, "their_moment_within_spheres_in_the_crystal_μB": {"Cu": 0.74}}, "structure": {"cell": {"a": 3.331, "b": 4.528, "c": 5.303, "beta": 120.58}, "sites": [["Cu", "2a", 0, 0, 0], ["F", "4e", 0.2483, 0.1993, 0.7904]], "relaxed_in": "r²SCAN", "starting_structure": "a measured one from the Crystallography Open Database", "slab": {"atoms": 72, "thickness_A": 16.0, "surface_cell": {"a": 6.97, "b": 7.55, "gamma": 101.3}}}, "ground_state": {"method": "r²SCAN", "program": "dft", "energy_above_hull_meV_per_atom": 0, "magnetic_order": "antiferromagnetic"}, "notes_on_the_results": {"notes": ["The remaining notes are on the crystal's structure and ground state.", "Only estimates put some other structures of this formula higher, so one may still be lower. They rest partly on a stored DFT result in the DFT code's r²SCAN, and partly on a structure that a learned potential relaxed, and DFT didn't.", "Without a U, the gap in r²SCAN of a compound with moments on an open d shell can be several times too narrow."]}, "run_times": {"this_property": ["The learned potential PET-OMat, first guess at the structure, which DFT may not use (12 atoms): 10 s on 4 vCPUs (AMD EPYC).", "The learned potential PET-OMat, screening and relaxations of candidate slabs, 3 runs (at most 96 atoms): from 1.7 min (1 face) to 5.2 min (14 faces) on 16 vCPUs (AMD EPYC), summing to 8.6 min.", "r²SCAN relaxation in a fixed cell, 6 runs (spin-polarised, cell with vacuum): from 22 s (24 atoms, 16 k-points, 6 steps) to 1.9 min (96 atoms, 8 k-points, 4 steps) on 16 vCPUs (AMD EPYC), summing to 6.2 min.", "r²SCAN single point, 8 runs (spin-polarised, cell with vacuum): from 14 s (24 atoms, 20 k-points) to 1.8 min (96 atoms, 8 k-points) on 16 vCPUs, summing to 5.1 min.", "r²SCAN single point, 4 runs (spin-polarised): from 13 s (12 atoms, 100 k-points) to 27 s (24 atoms, 9 k-points, cell with vacuum) on 4 vCPUs (AMD EPYC), summing to 67 s.", "r²SCAN single point with band energies, 3 runs (spin-polarised, cell with vacuum): from 62 s (36 atoms, 20 k-points, bands at 28 k-points) to 3.8 min (96 atoms, 8 k-points, bands at 22 k-points) on 16 vCPUs (AMD EPYC), summing to 6.2 min.", "r²SCAN single point with band energies (12 atoms, 75 k-points, bands at 1 k-point, spin-polarised): 10 s on 4 vCPUs (AMD EPYC).", "HSE06 single point with band energies (12 atoms, 75 k-points, bands at 4 k-points, spin-polarised): 24 s on 16 vCPUs (AMD EPYC).", "HSE06 single point, 3 runs (spin-polarised, cell with vacuum): from 72 s (24 atoms, 9 k-points) to 4.9 min (60 atoms, 6 k-points) on 16 vCPUs (AMD EPYC), summing to 7.7 min.", "Together these used 9.2 vCPU-hours.", "These runs were for 3 cuts of its faces together."]}}